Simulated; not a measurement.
{"step": "CCCCC* → CCC* + C2*", "face": "TaSi₂(10-12)", "about": "Part of a survey of atoms and small clusters of C, B, Si and P, some with N or O, which a precursor or co-reactant might leave in the thermal atomic layer deposition of TaSi2 on itself. The slab was cut from the crystal at rev-vdW-DF2's lattice (a = 4.800, c = 6.586 Å), and is 7.6 Å thick, with its lowest 52% of atoms held and Si outermost. In rev-vdW-DF2 it had the lowest surface energy of 24 endings of 6 low-index faces that aren't polar, each in its smallest cell, at chemical potentials midway between those of the film's equilibria with its two neighbouring solids. In rev-vdW-DF2's tests of this slab with Cl, CO and an adatom, a finer k-mesh than the energies' moved an energy of adsorption by up to 0.009 eV (0.6%), a wider cell (where the site was the same) by 0.01 eV (0.7%), and more held layers by 0.06 eV (3.8%), where the percentages are of those energies' mean size.", "method": "Plane-wave PAW DFT in our DFT code. rev-vdW-DF2 made the structures and vibrations, from starts that learned potentials proposed, and r²SCAN+rVV10, optB88-vdW and RPBE are single points on those structures. optB88-vdW is close kin to rev-vdW-DF2, so their agreement shows little, and RPBE has no dispersion, so it binds large fragments too weakly. A star marks what is adsorbed. Each fragment is alone in its cell on a clean face, where a film that grows is crowded and rough. Energies are electronic, with no zero-point energy unless they say so. The slab is Ta27Si60, with its lowest 45 atoms held, in a cell of 1.53 nm² by 22.5 Å, with a dipole correction. Its k-mesh is 2×2 shifted for structures and 3×3 shifted for energies, which are extrapolated from a Gaussian smearing of 0.2 eV. Each energy had a search for lower electronic states. rev-vdW-DF2's also tested for a magnet, and the other methods have spin only where it found one. Wavenumbers are with the slab held still, so by the reduced mass the stretch of a bond to one of its atoms is too low, by up to about half where that atom is much the lighter. Reactants and products are each at their lowest found, and apart, from runs that aren't among those timed here. Atoms count as bonded within 1.22 times the sum of their covalent radii plus 0.1 Å, and hollows of different stacking aren't told apart.", "search": "The learned potential PET-MAD began 18 scans and 40 guesses with the bonds half made, and refined the lowest, which it also tried at 24 other places. Another learned potential climbed from 32 copies of the lowest tops. DFT tried 1 of the lowest paths, and a lower one may exist. Moves between sites and conformers are taken to be faster than the step. One calculator jumped between all these structures, which is the likely cause of any warning on its trajectory's energy.", "known_errors": ["Against 15 barriers of small molecules on Ru, Rh, Ir and NiAl, derived from measurements (three are those of functionals that match molecular beams, one of them RPBE), the mean absolute error was 0.41 eV (46% of the mean size) in rev-vdW-DF2, 0.50 (55%) in r²SCAN+rVV10, 0.35 (39%) in optB88-vdW and 0.16 (18%) in RPBE. On average rev-vdW-DF2 put the 7 from the gas 0.56 eV (77%) too low, the 5 splittings on the surface 0.29 eV (31%) too low and the 3 recombinations 0.28 eV (22%) too high. In rev-vdW-DF2, 29 differences between them of over 0.2 eV (0.87 on average) were 58% off, and 86% had the right sign. So rev-vdW-DF2 missed our pass mark (0.2 eV and 25%, with differences under 50% off and 85% right in sign). RPBE met it. Trends between faces are barely tested. No measured case had a halogen, a precursor or a large ligand, or was on Mo or a silicide.", "No measured case had B, Si, P, a bare cluster or a C–C scission, and the error in an energy of formation grows with each atom.", "A random 162 steps were searched again on PET-MAD alone, about three times as hard and from another seed. In rev-vdW-DF2 its top was over 0.1 eV lower (about 14% of a typical barrier) in 24, and that much higher in 11. Only 10 of the lower ones were converged saddles that lead to the products, and those were at most 0.5 eV lower.", "As a test of the program alone, VASP made r²SCAN+rVV10 single points on the same structures for 1099 steps of smaller fragments without spin. Its barriers differed from our DFT code's by a mean 0.004 eV (0.6% of their mean size), and by at most 0.03."], "outcome": "The top is a saddle that was converged on DFT's forces, with a negative curvature along its mode. DFT relaxations from its two sides gave the structures before and after it. Those could stop at 0.05 eV/Å, so either may be a shelf and no true minimum.", "top_above_the_reactants_eV": {"rev-vdW-DF2": 0.9, "r²SCAN+rVV10": 0.86, "optB88-vdW": 0.68, "RPBE": 0.98, "range": "0.30 eV, 35% of their mean size (0.22 eV without RPBE)"}, "reaction_energy_eV": {"rev-vdW-DF2": -0.26, "r²SCAN+rVV10": -0.32, "optB88-vdW": -0.38, "RPBE": -0.3, "range": "0.12 eV, 38% of their mean size (0.12 eV without RPBE)", "signs": "agree"}, "rates": {"about": "By transition-state theory, at kT/h over the highest in free energy of the top and the two sides, with no tunnelling, diffusion or count of equivalent paths. Where two fragments meet, a constant is per site, and is to be multiplied by both coverages. The adsorbate's atoms vibrate harmonically on a rigid slab, with imaginary modes and those under 50 cm⁻¹ raised to that, which understates the entropy of what is loosely bound.", "°C": [200, 300, 400], "forward": {"rev-vdW-DF2_zero_point_change_to_the_top_eV": -0.05, "rev-vdW-DF2_prefactor_over_the_top_at_300_°C_per_s": "2.2e+13", "log10_rate_constant_per_s": {"rev-vdW-DF2": [4.2, 5.8, 7.0], "r²SCAN+rVV10": [4.6, 6.2, 7.3], "optB88-vdW": [6.5, 7.8, 8.7], "RPBE": [3.3, 5.1, 6.4], "range": [3.2, 2.7, 2.3], "range_without_RPBE": [2.3, 2.0, 1.7]}}, "backward": {"rev-vdW-DF2_zero_point_change_to_the_top_eV": 0.0, "rev-vdW-DF2_prefactor_over_the_top_at_300_°C_per_s": "9.9e+12", "log10_rate_constant_per_s": {"rev-vdW-DF2": [0.5, 2.7, 4.3], "r²SCAN+rVV10": [0.3, 2.5, 4.1], "optB88-vdW": [1.6, 3.6, 5.0], "RPBE": [-0.7, 1.7, 3.4], "range": [2.3, 1.9, 1.6], "range_without_RPBE": [1.3, 1.1, 0.9]}}}, "in_rev-vdW-DF2": {"apart": {"CCCCC*": "C to 2 Si and 1 Ta; C to 1 Ta; C to 1 Si and 1 Ta (×2); C to 1 Si and 2 Ta", "C2*": "C to 1 Si and 2 Ta; C to 2 Si and 1 Ta", "CCC*": "C to 2 Si and 1 Ta; C to 1 Ta; C to 1 Si and 2 Ta"}, "along_the_path": {"before": {"eV_against_the_top_on_the_structures_mesh": -0.66, "parting_C2–C3_Å": 1.43, "bonded": "C to 2 Si and 1 Ta; C to 1 Ta; C to 1 Si and 1 Ta; C to 2 Ta; C to 1 Si and 2 Ta"}, "top": {"eV_against_the_top_on_the_structures_mesh": 0.0, "parting_C2–C3_Å": 1.89, "bonded": "C to 2 Si and 1 Ta; C to 1 Si and 1 Ta (×2); C to 1 Ta; C to 1 Si and 2 Ta"}, "after": {"eV_against_the_top_on_the_structures_mesh": -0.82, "parting_C2–C3_Å": 3.01, "bonded": "C to 2 Si and 1 Ta (×2); C to 1 Si and 1 Ta; C to 1 Ta; C to 1 Si and 2 Ta"}}, "at_the_top": {"bonds_to_the_slab_Å": {"C1–Si(s)": [1.87, 1.91], "C1–Ta(s)": [2.35], "C2–Si(s)": [1.77], "C2–Ta(s)": [2.38], "C3–Si(s)": [1.87], "C3–Ta(s)": [2.43], "C4–Ta(s)": [2.28], "C5–Si(s)": [1.85], "C5–Ta(s)": [2.25, 2.33]}, "own_bonds_Å": {"C1–C2": 1.37, "C2–C3": 1.89, "C3–C4": 1.32, "C4–C5": 1.35}, "bader_charge_e": -4.48, "bader_charges_e": {"C1": -1.43, "C2": -0.93, "C3": -0.7, "C4": -0.32, "C5": -1.11}, "work_function_eV": {"clean": 4.94, "with_it": 4.82}, "d_band_centre_of_the_bonded_atoms_when_clean_eV": 0.58, "largest_move_of_a_slab_atom_Å": 1.24, "wavenumbers_cm-1": "331i 250 280 339 377 389 437 447 489 541 634 673 1250 1384 1662", "structure_Å": "C1 0.00 0.00 0.28; C2 1.14 -0.71 0.54; C3 1.33 -2.59 0.46; C4 0.28 -3.38 0.61; C5 -0.59 -4.26 0.09; Ta(s) 1.39 0.32 -1.59; Si(s) -1.42 -0.78 -0.64; Si(s) -0.14 1.90 0.08; Si(s) 2.77 -1.39 0.50; Ta(s) 1.23 -4.34 -1.22; Ta(s) -1.78 -3.21 -1.61; Si(s) -1.88 -5.59 -0.07"}}, "notes_on_the_results": {"doubts": ["CCC* moves an atom of the slab by 0.9 Å, so it doesn't simply lie on the face as that was cut.", "The top moves an atom of the slab by 1.24 Å, so it doesn't simply lie on the face as that was cut."]}, "run_times": ["a search for a fragment's poses with the learned potential PET-MAD (92 atoms): 936 s on 16 vCPUs (Intel Xeon).", "a search for a step's saddles with the learned potential PET-MAD (92 atoms): 427 s on 16 vCPUs (AMD EPYC).", "rev-vdW-DF2 search for a saddle and its ends in our DFT code, with the learned potential PET-MAD choosing the steps (92 atoms): 1,230 s on 16 vCPUs (Intel Xeon).", "rev-vdW-DF2 relaxation of a slab in our DFT code (87 atoms): 36 s on 16 vCPUs (AMD EPYC).", "rev-vdW-DF2 single point on a slab in our DFT code, with a search for lower electronic states, 3 runs (87 to 92 atoms): 24 to 282 s each on 16 vCPUs (AMD EPYC).", "r²SCAN+rVV10 single point on a slab in our DFT code, with a search for lower electronic states, 2 runs (87 to 92 atoms): 109 to 175 s each on 16 vCPUs (AMD EPYC).", "optB88-vdW single point on a slab in our DFT code, with a search for lower electronic states, 2 runs (87 to 92 atoms): 45 to 88 s each on 16 vCPUs (AMD EPYC, Intel Xeon).", "RPBE single point on a slab in our DFT code, with a search for lower electronic states, 2 runs (87 to 92 atoms): 39 to 55 s each on 16 vCPUs (AMD EPYC).", "searches for saddles and their ends with a learned potential, and not DFT (92 atoms): 11 s on one shared H100.", "rev-vdW-DF2 force constants of an adsorbate by finite differences in our DFT code (92 atoms): 586 s on 16 vCPUs (AMD EPYC)."]}